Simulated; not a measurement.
{"formula": "Li4RuTcO6", "space_group": "C2", "property": "phonon spectrum", "method": {"name": "harmonic phonons by finite displacements in r²SCAN", "program": "The DFT code for the forces and phonopy 4.13 for the interpolation, with our own scripts for the force constants and sums", "known_error": "In our tests of r²SCAN on magnetic insulators, mostly with a U, the highest optical frequency at Γ, without any longitudinal shift, was typically 1% from the measured one and at worst 35% (17 crystals), and the entropy, which lacks the spins' part, up to 22% too low (4)."}, "notes": ["The force constants are from frozen waves at 8 distinct wavevectors, on a superlattice that is at least 9 Å across.", "Its magnetic state has less symmetry than its space group, as has any distortion that comes with it, which can split modes, and where it makes two kinds of one named point, the softer is listed.", "The LO–TO splitting is from Born charges and ε∞ found by perturbation theory with PBEsol+U, on the crystal as relaxed in PBEsol+U, with a U of 3.5 eV on Ru and 3.5 eV on Tc, so the longitudinal modes and the highest frequency are less sure than the rest.", "The optical frequencies at Γ are without the shift of the longitudinal modes.", "On a superlattice under 10 Å across the displacements may be off by 5% or more, since it has few of the long waves on which they rest.", "The sums over the modes are given whether or not the crystal survives to each temperature, and leave out anharmonicity, thermal expansion and the spins' part.", "An instability between the calculated wavevectors could be missed, as could a weak one to a uniform strain.", "The Debye temperature is that of a Debye spectrum with the same mean frequency, and can lie far from the usual one, which rests on the sound waves.", "The dispersion's lines are in the reciprocal axes of the conventional cell, and run from Γ up to the wave that doubles the primitive cell. A point with * is interpolated, which is least sure for the lowest branches, and can make a real mode imaginary. At ζ = 0 the longitudinal modes have their shift for that direction. On a superlattice under 10 Å across, a low mode with * can be off by half or more, as one was in our test of HfVGe. The moments make some equivalent directions unlike. Each line is only one of those, and its indices don't say which.", "Wavevectors q are in the reciprocal axes of the conventional cell. After ≡ comes the shortest equivalent one.", "The remaining notes are on the crystal's structure and ground state.", "r²SCAN can choose the wrong magnetic order, or give one to a crystal that really has none."], "caution": "The crystal's structure or ground state is in some doubt; see the notes after the results.", "values": {"has_imaginary_modes": false, "highest_frequency_cm-1": 738, "optical_frequencies_at_gamma_cm-1": [129, 191, 209, 235, 249, 256, 277, 282, 292, 312, 324, 352, 360, 371, 388, 396, 413, 418, 420, 429, 442, 452, 453, 474, 483, 511, 513, 520, 540, 547, 564, 654, 687], "highest_longitudinal_frequency_at_gamma_cm-1": 738, "frequencies_at_zone_boundary_cm-1": {"q = (0, 0, 1/2)": [76, 83, 131, 154, 200, 231, 244, 247, 256, 273, 278, 308, 318, 339, 344, 362, 372, 382, 398, 406, 409, 428, 435, 448, 459, 470, 478, 504, 509, 512, 530, 549, 559, 586, 693, 726], "q = (1/2, 1/2, 0)": [112, 144, 158, 185, 196, 201, 218, 229, 234, 274, 278, 288, 317, 330, 341, 356, 360, 381, 402, 408, 410, 424, 439, 449, 456, 470, 482, 484, 520, 528, 534, 546, 561, 622, 668, 703], "q = (1, 0, 0) ≡ (0, 1, 0)": [126, 134, 149, 162, 188, 195, 202, 206, 215, 272, 274, 286, 318, 322, 341, 350, 374, 380, 388, 404, 420, 428, 437, 444, 456, 459, 482, 483, 499, 514, 525, 562, 572, 641, 659, 694], "q = (1/2, 1/2, 1/2)": [127, 134, 156, 178, 197, 202, 212, 227, 232, 252, 279, 293, 296, 313, 327, 340, 346, 397, 402, 408, 414, 423, 435, 439, 447, 474, 483, 490, 499, 528, 556, 569, 580, 632, 653, 691], "q = (1, 0, 1/2) ≡ (0, 1, 1/2)": [139, 161, 163, 169, 174, 202, 204, 221, 242, 266, 278, 304, 322, 332, 343, 346, 352, 393, 401, 408, 413, 428, 437, 440, 445, 448, 473, 485, 513, 521, 544, 554, 574, 607, 652, 691]}, "dispersion_cm-1": {"(ζ, 0, 0)": {"ζ = 0": [0, 0, 0, 166, 191, 209, 235, 249, 256, 277, 283, 295, 312, 324, 354, 367, 372, 388, 396, 413, 418, 421, 430, 452, 453, 474, 483, 510, 513, 519, 539, 544, 563, 615, 687, 721], "ζ = 1/2*": [108, 131, 164, 174, 200, 206, 219, 233, 235, 263, 276, 282, 316, 333, 348, 352, 362, 387, 396, 403, 416, 420, 435, 445, 464, 471, 475, 492, 507, 529, 537, 553, 564, 620, 658, 712], "ζ = 1": [126, 134, 149, 162, 188, 195, 202, 206, 215, 272, 274, 286, 318, 322, 341, 350, 374, 380, 388, 404, 420, 428, 437, 444, 456, 459, 482, 483, 499, 514, 525, 562, 572, 641, 659, 694]}, "(0, ζ, 0)": {"ζ = 0": [0, 0, 0, 129, 191, 209, 235, 249, 268, 279, 282, 292, 312, 325, 358, 363, 374, 390, 396, 413, 418, 421, 429, 442, 453, 472, 480, 509, 513, 519, 539, 546, 560, 654, 675, 690], "ζ = 1/2*": [67, 87, 126, 137, 179, 201, 223, 236, 251, 274, 285, 293, 307, 322, 333, 349, 375, 388, 397, 405, 415, 422, 436, 449, 453, 467, 484, 497, 506, 520, 540, 557, 567, 650, 655, 691], "ζ = 1": [126, 134, 149, 162, 188, 195, 202, 206, 215, 272, 274, 286, 318, 322, 341, 350, 374, 380, 388, 404, 420, 428, 437, 444, 456, 459, 482, 483, 499, 514, 525, 562, 572, 641, 659, 694]}, "(0, 0, ζ)": {"ζ = 0": [0, 0, 0, 138, 191, 226, 235, 249, 256, 280, 282, 301, 317, 333, 352, 360, 371, 388, 400, 413, 420, 421, 440, 451, 452, 474, 483, 511, 513, 520, 539, 545, 562, 584, 687, 721], "ζ = 1/4*": [52, 57, 106, 135, 199, 223, 235, 252, 258, 275, 282, 301, 327, 332, 347, 358, 374, 388, 398, 409, 416, 424, 438, 451, 456, 469, 481, 504, 510, 517, 533, 549, 561, 585, 691, 724], "ζ = 1/2": [76, 83, 131, 154, 200, 231, 244, 247, 256, 273, 278, 308, 318, 339, 344, 362, 372, 382, 398, 406, 409, 428, 435, 448, 459, 470, 478, 504, 509, 512, 530, 549, 559, 586, 693, 726]}}, "density_of_states": {"bin_width_cm-1": 40, "percent_of_modes": [0, 1, 2, 5, 6, 8, 7, 6, 9, 7, 11, 11, 7, 7, 4, 2, 3, 3, 0]}, "mean_frequency_cm-1": 379, "mean_frequency_by_element_cm-1": {"Li": 348, "Ru": 249, "Tc": 249, "O": 443}, "debye_temperature_of_the_mean_frequency_K": 727, "widest_gap_cm-1": 0, "zero_point_energy_meV_per_atom": 70.5, "vibrational_free_energy_meV_per_atom": {"50 K": 70, "100 K": 70, "200 K": 64, "298 K": 51, "600 K": -24, "1000 K": -179}, "vibrational_entropy_J_per_K_mol_atoms": {"50 K": 0.5, "100 K": 2.6, "200 K": 9.3, "298 K": 16.0, "600 K": 30.8, "1000 K": 43.0}, "isochoric_heat_capacity_J_per_K_mol_atoms": {"50 K": 1.3, "100 K": 5.6, "200 K": 14.2, "298 K": 18.7, "600 K": 23.1, "1000 K": 24.2}, "isochoric_specific_heat_at_298_K_J_per_g_K": 0.696, "mean_on_site_force_constant_N_per_m": {"Li": 55, "Ru": 497, "Tc": 488, "O": 204}, "rms_displacement_along_one_axis_at_298_K_Å": {"Li": 0.126, "Ru": 0.057, "Tc": 0.058, "O": 0.074}, "rms_displacement_along_one_axis_at_0_K_Å": {"Li": 0.09, "Ru": 0.03, "Tc": 0.031, "O": 0.053}, "rms_displacement_by_axis_at_298_K_Å": {"Li": {"a": 0.143, "b": 0.108, "c": 0.137}, "Ru": {"a": 0.056, "b": 0.054, "c": 0.061}, "Tc": {"a": 0.058, "b": 0.056, "c": 0.062}, "O": {"a": 0.077, "b": 0.07, "c": 0.078}}}, "structure": {"cell": {"a": 5.156, "b": 8.41, "c": 5.201, "beta": 110.01}, "sites": [["Li", "2a", 0, 0, 0], ["Li", "2a", 0, 0.3312, 0], ["Li", "2a", 0, 0.6603, 0], ["Li", "2b", 0, 0.4973, 0.5], ["Ru", "2b", 0, 0.1505, 0.5], ["Tc", "2b", 0, 0.8448, 0.5], ["O", "4c", 0.2447, 0.6699, 0.7242], ["O", "4c", 0.25, 0.4959, 0.2389], ["O", "4c", 0.251, 0.3243, 0.7248]], "relaxed_in": "r²SCAN", "starting_structure": "a calculated one from the Open Quantum Materials Database"}, "ground_state": {"method": "r²SCAN", "program": "dft", "energy_above_hull_meV_per_atom": 6, "magnetic_order": "antiferromagnetic"}, "notes_on_the_results": {"notes": ["The zone's boundary is listed only where a wave doubles the cell. The softest mode there has 35% of its kinetic energy on Ru, 34% on Tc and 28% on O, and moves the atoms mostly along a.", "The spectrum has no gap wider than 6 cm⁻¹.", "The forces are those of its calculated antiferromagnetic order at 0 K.", "The remaining notes are on the crystal's structure and ground state.", "In its magnetic order, a distortion strains the crystal by up to 0.3% and shifts atoms by up to 0.03 Å, which is averaged out in the structure that is given.", "Without a U, the gap in r²SCAN of a compound with moments on an open d shell can be several times too narrow.", "The ground state leaves out spin–orbit coupling, which is strong on Ru, and can change or remove the moments, and with them the order and any gap."]}, "run_times": {"this_property": ["r²SCAN single point, 325 runs (spin-polarised): from 28 s (24 atoms, 256 k-points) to 5.1 min (48 atoms, 128 k-points) on 16 vCPUs, summing to 12 h.", "PBEsol+U single point, 4 runs (24 atoms, spin-polarised): from 10 s (32 k-points, light settings) to 21 s (48 k-points) on 4 vCPUs (AMD EPYC), summing to 57 s.", "PBEsol+U single point (24 atoms, 210 k-points, spin-polarised): 42 s on 16 vCPUs (Intel Xeon).", "PBEsol+U search for the lowest filling of the orbitals, 2 runs (24 atoms, 18 k-points, spin-polarised, light settings): 8 to 40 s each on 4 vCPUs (AMD EPYC).", "PBEsol+U relaxation (24 atoms, 48 k-points, spin-polarised, 11 steps): 18 s on 16 vCPUs (AMD EPYC).", "PBEsol+U single point with band energies, 2 runs (24 atoms, 210 k-points, spin-polarised): 18 s (bands at 37 k-points) and 40 s (bands at 134 k-points) on 16 vCPUs.", "PBEsol+U DFPT permittivity and Born charges with their ground state (24 atoms, 108 k-points, further k-points of its own for the field's response, spin-polarised): 75 s on 16 vCPUs (Intel Xeon).", "phonopy, phonon spectrum and thermal properties from given force constants (12 atoms): 8 s on 4 vCPUs (AMD EPYC).", "phonopy, phonon density of states from given force constants (12 atoms): 4 s on 4 vCPUs (AMD EPYC).", "phonopy, phonon dispersion from given force constants (12 atoms): 1 s on 4 vCPUs (AMD EPYC).", "Together these used 192 vCPU-hours."]}}